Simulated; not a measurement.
{"formula": "Sr11Bi10", "space_group": "I4/mmm", "property": "electric field gradients and quadrupole couplings", "method": {"name": "r²SCAN+rVV10", "program": "dft", "known_error": "These runs use the DFT code's usual PAW data, as the ground state did."}, "notes": ["Spin–orbit coupling is left out, which can move the gradients at and beside Bi. In our tests it moved some heavy elements' by next to nothing, and Bi's in Bi₂Se₃ by over half.", "The gradients are those of the magnetic state, whose order, uneven filling of the orbitals or slight distortion can give a site a gradient or an asymmetry that the structure's symmetry forbids. Where it makes a site's atoms differ, the largest is given. An NQR line leaves out the hyperfine field of that order, which would split it."], "caution": "Some of these results are doubtful; see the notes after them.", "values": {"sites": {"Sr1": {"Vzz_1e21_V_per_m2": -0.75, "asymmetry": 0.0, "isotope": "87Sr", "quadrupole_coupling_size_MHz": 5.5, "highest_NQR_line_MHz": 0.917}, "Sr2": {"Vzz_1e21_V_per_m2": -10.5, "asymmetry": 0.13, "isotope": "87Sr", "quadrupole_coupling_size_MHz": 77.2, "highest_NQR_line_MHz": 12.9}, "Sr3": {"Vzz_1e21_V_per_m2": -4.8, "asymmetry": 0.33, "isotope": "87Sr", "quadrupole_coupling_size_MHz": 35.4, "highest_NQR_line_MHz": 5.85}, "Sr4": {"Vzz_1e21_V_per_m2": 2.9, "asymmetry": 0.07, "isotope": "87Sr", "quadrupole_coupling_size_MHz": 21.4, "highest_NQR_line_MHz": 3.57}, "Bi1": {"Vzz_1e21_V_per_m2": 3.95, "asymmetry": 0.0, "Vzz_axis": "along c", "isotope": "209Bi", "quadrupole_coupling_size_MHz": 40.3, "highest_NQR_line_MHz": 6.72}, "Bi2": {"Vzz_1e21_V_per_m2": 12.4, "asymmetry": 0.0, "Vzz_axis": "along c", "isotope": "209Bi", "quadrupole_coupling_size_MHz": 127, "highest_NQR_line_MHz": 21.1}, "Bi3": {"Vzz_1e21_V_per_m2": -23.8, "asymmetry": 0.55, "Vzz_axis": "along c", "isotope": "209Bi", "quadrupole_coupling_size_MHz": 243, "highest_NQR_line_MHz": 39.5}, "Bi4": {"Vzz_1e21_V_per_m2": 18.3, "asymmetry": 0.98, "isotope": "209Bi", "quadrupole_coupling_size_MHz": 187, "highest_NQR_line_MHz": 28.6}, "Bi5": {"Vzz_1e21_V_per_m2": 86.3, "asymmetry": 0.48, "Vzz_axis": "towards a neighbouring Bi", "isotope": "209Bi", "quadrupole_coupling_size_MHz": 881, "highest_NQR_line_MHz": 144}}}, "structure": {"cell": {"a": 12.833, "c": 18.338}, "sites": [["Sr", "4e", 0, 0, 0.3377], ["Sr", "8h", 0.1657, 0.1657, 0], ["Sr", "16n", 0, 0.2511, 0.1896], ["Sr", "16n", 0, 0.3392, 0.3966], ["Bi", "4d", 0, 0.5, 0.25], ["Bi", "4e", 0, 0, 0.1267], ["Bi", "8h", 0.3759, 0.3759, 0], ["Bi", "8i", 0.3489, 0, 0], ["Bi", "16m", 0.2068, 0.2068, 0.3254]], "relaxed_in": "r²SCAN+rVV10", "starting_structure": "a calculated one from the Materials Project"}, "ground_state": {"method": "r²SCAN+rVV10", "program": "dft", "energy_above_hull_meV_per_atom": 0, "magnetic_order": "ferromagnetic", "kind_of_order_is_decided_in_this_method": false}, "notes_on_the_results": {"notes": ["The gradients are for atoms at rest. Vzz is the tensor's principal value of largest size. A coupling is the size of eQVzz/h, for the isotope's tabulated quadrupole moment Q (Stone, IAEA, INDC(NDS)-0833, 2021, and for Bi arXiv:2503.19488). A site's number counts its element's sites in the structure's order.", "At Bi3, a coarser mesh of k-points changes the gradient by 5%.", "By Löwdin's projections in the DFT code, Bi3's p orbital along the axis of Vzz holds 1.19 electrons, and the two across it 1.07 each on average; Bi4's p orbital along the axis of Vzz holds 1.29 electrons, and the two across it 1.33 each on average; Bi5's p orbital along the axis of Vzz holds 0.94 electrons, and the two across it 1.38 each on average. These counts move charge from anions to cations, so they compare only between sites with like neighbours, and to about 0.03 electron. In our tests such counts followed large changes of a gradient, but not always those of about 10%.", "At Sr1, Sr2, Sr3 and Sr4, a coarser mesh of k-points may change the gradient by up to a quarter, or by 0.04 × 10²¹ V/m² where it is small.", "Where the asymmetry is near 1, Vzz's sign and axis say little.", "The remaining notes are on the crystal's structure and ground state.", "The magnetic order is undecided, since a rougher run with opposed spins, which are slight within the atomic spheres, ended near or below parallel spins and wasn't followed up. DFT often gives a metal weak moments that the real one lacks, so this one's may not be real.", "We don't give the band gap with spin–orbit coupling, which is in doubt."]}, "run_times": {"this_property": ["r²SCAN+rVV10 single point with electric field gradients (42 atoms, 75 k-points, spin-polarised): 2.8 min on 16 vCPUs (Intel Xeon).", "r²SCAN+rVV10 single point with electric field gradients on a coarser k-mesh as a check (42 atoms, 3×3×3 k-mesh, spin-polarised): 38 s on 16 vCPUs (Intel Xeon).", "r²SCAN+rVV10 single point (42 atoms, 75 k-points, spin-polarised): 3.7 min on 16 vCPUs (AMD EPYC).", "Together these used 1.9 vCPU-hours."]}}